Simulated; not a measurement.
{"formula": "C20H16Cu2N4O21V8", "space_group": "P-1", "property": "electric field gradients and quadrupole couplings", "method": {"name": "r²SCAN+rVV10", "program": "dft", "known_error": "In our tests on 74 crystals, none a known magnet or with a U, 83 quadrupole couplings lay typically 10% from the measured ones, but small ones can be far off, and in four salts with nearly degenerate d orbitals Fe's Mössbauer splittings were mostly 1.6 to 3 times too large."}, "notes": ["The gradients are for atoms at rest. Vzz is the tensor's principal value of largest size. A coupling is the size of eQVzz/h, for the isotope's tabulated quadrupole moment Q (Stone, IAEA, INDC(NDS)-0833, 2021). A site's number counts its element's sites in the structure's order.", "The gradients are those of the magnetic state, whose order, uneven filling of the orbitals or slight distortion can give a site a gradient or an asymmetry that the structure's symmetry forbids. Where it makes a site's atoms differ, the largest is given. An NQR line leaves out the hyperfine field of that order, which would split it.", "Our tests had no ²H, and no ¹⁴N in a molecule. Where water or a CH₃, NH₃ or NH₄ group turns, a measured coupling is an average, and can be far smaller.", "The remaining notes are on the crystal's structure and ground state.", "r²SCAN binds monovalent Cu in oxides too weakly against divalent Cu and the metal, by about 0.1 eV for each Cu atom in our test against measurement. So it makes Cu₂O unstable against CuO and Cu, though the real one is stable.", "Without a U, the gap in r²SCAN+rVV10 of a compound with moments on an open d shell can be several times too narrow.", "r²SCAN+rVV10 can choose the wrong magnetic order, or give one to a crystal that really has none."], "caution": "Some of these results are doubtful; see the notes after them.", "structure": {"cell": {"a": 7.981, "b": 9.488, "c": 11.527, "alpha": 86.08, "beta": 72.51, "gamma": 73.25}, "sites": [["N", "2i", 0.3505, 0.5481, 0.3216], ["N", "2i", 0.4398, 0.4146, 0.8926], ["H", "2i", -0.0084, 0.6977, 0.0613], ["H", "2i", 0.1039, 0.6247, 0.4534], ["H", "2i", 0.1207, 0.4679, 0.1636], ["H", "2i", 0.1542, 0.737, 0.8466], ["H", "2i", 0.178, 0.4292, 0.599], ["H", "2i", 0.2974, 0.743, 0.6622], ["H", "2i", 0.4106, 0.2903, 0.0472], ["H", "2i", 0.4871, 0.2411, 0.5396], ["Cu", "2i", 0.3161, 0.7076, 0.2043], ["V", "2i", 0.1118, 0.0839, 0.6224], ["V", "2i", 0.1284, 0.1751, 0.319], ["V", "2i", 0.1997, 0.0046, 0.0359], ["V", "2i", 0.4696, 0.0288, 0.7535], ["C", "2i", 0.1171, 0.6173, 0.013], ["C", "2i", 0.1884, 0.4912, 0.0709], ["C", "2i", 0.2082, 0.6401, 0.8936], ["C", "2i", 0.2338, 0.5404, 0.4308], ["C", "2i", 0.2775, 0.4304, 0.5115], ["C", "2i", 0.3498, 0.391, 0.0068], ["C", "2i", 0.3712, 0.5369, 0.8356], ["C", "2i", 0.4314, 0.6643, 0.6352], ["C", "2i", 0.4476, 0.3272, 0.4782], ["C", "2i", 0.4846, 0.5533, 0.7125], ["O", "1a", 0, 0, 0], ["O", "2i", 0.0324, 0.3468, 0.3175], ["O", "2i", 0.0585, 0.7914, 0.284], ["O", "2i", 0.0593, 0.9224, 0.6272], ["O", "2i", 0.1458, 0.1177, 0.1543], ["O", "2i", 0.1559, 0.147, 0.4783], ["O", "2i", 0.3066, 0.8377, 0.068], ["O", "2i", 0.3162, 0.0483, 0.6678], ["O", "2i", 0.3394, 0.0738, 0.9091], ["O", "2i", 0.3897, 0.1448, 0.2575], ["O", "2i", 0.4018, 0.861, 0.2944]], "relaxed_in": "r²SCAN+rVV10", "starting_structure": "a measured one from the Crystallography Open Database"}, "values": {"sites": {"N1": {"Vzz_1e21_V_per_m2": -5.05, "asymmetry": 0.04, "isotope": "14N", "quadrupole_coupling_size_MHz": 2.49, "highest_NQR_line_MHz": 1.89}, "N2": {"Vzz_1e21_V_per_m2": -5.29, "asymmetry": 0.03, "isotope": "14N", "quadrupole_coupling_size_MHz": 2.61, "highest_NQR_line_MHz": 1.98}, "H1": {"Vzz_1e21_V_per_m2": 2.82, "asymmetry": 0.05, "isotope": "2H", "quadrupole_coupling_size_MHz": 0.195, "highest_NQR_line_MHz": 0.149}, "H2": {"Vzz_1e21_V_per_m2": 2.77, "asymmetry": 0.06, "isotope": "2H", "quadrupole_coupling_size_MHz": 0.191, "highest_NQR_line_MHz": 0.146}, "H3": {"Vzz_1e21_V_per_m2": 2.71, "asymmetry": 0.06, "isotope": "2H", "quadrupole_coupling_size_MHz": 0.187, "highest_NQR_line_MHz": 0.143}, "H4": {"Vzz_1e21_V_per_m2": 2.85, "asymmetry": 0.07, "isotope": "2H", "quadrupole_coupling_size_MHz": 0.197, "highest_NQR_line_MHz": 0.151}, "H5": {"Vzz_1e21_V_per_m2": 2.86, "asymmetry": 0.05, "isotope": "2H", "quadrupole_coupling_size_MHz": 0.198, "highest_NQR_line_MHz": 0.151}, "H6": {"Vzz_1e21_V_per_m2": 2.8, "asymmetry": 0.07, "isotope": "2H", "quadrupole_coupling_size_MHz": 0.194, "highest_NQR_line_MHz": 0.148}, "H7": {"Vzz_1e21_V_per_m2": 2.76, "asymmetry": 0.06, "isotope": "2H", "quadrupole_coupling_size_MHz": 0.19, "highest_NQR_line_MHz": 0.146}, "H8": {"Vzz_1e21_V_per_m2": 2.78, "asymmetry": 0.05, "isotope": "2H", "quadrupole_coupling_size_MHz": 0.192, "highest_NQR_line_MHz": 0.146}, "Cu": {"Vzz_1e21_V_per_m2": -10.4, "asymmetry": 0.13, "Vzz_axis": "at 82° to its shortest bond (to O)", "isotope": "63Cu", "quadrupole_coupling_size_MHz": 55.6, "highest_NQR_line_MHz": 27.9}, "V1": {"Vzz_1e21_V_per_m2": 2.5, "asymmetry": 0.65, "isotope": "51V", "quadrupole_coupling_size_MHz": 3.14, "highest_NQR_line_MHz": 0.643}, "V2": {"Vzz_1e21_V_per_m2": 6.49, "asymmetry": 0.12, "isotope": "51V", "quadrupole_coupling_size_MHz": 8.16, "highest_NQR_line_MHz": 1.75}, "V3": {"Vzz_1e21_V_per_m2": -2.19, "asymmetry": 0.97, "isotope": "51V", "quadrupole_coupling_size_MHz": 2.75, "highest_NQR_line_MHz": 0.529}, "V4": {"Vzz_1e21_V_per_m2": 2.16, "asymmetry": 0.19, "isotope": "51V", "quadrupole_coupling_size_MHz": 2.72, "highest_NQR_line_MHz": 0.581}, "C1": {"Vzz_1e21_V_per_m2": 4.01, "asymmetry": 0.06}, "C2": {"Vzz_1e21_V_per_m2": 3.32, "asymmetry": 0.21}, "C3": {"Vzz_1e21_V_per_m2": 3.03, "asymmetry": 0.18}, "C4": {"Vzz_1e21_V_per_m2": 3.23, "asymmetry": 0.94}, "C5": {"Vzz_1e21_V_per_m2": 3.28, "asymmetry": 0.12}, "C6": {"Vzz_1e21_V_per_m2": 3.32, "asymmetry": 0.94}, "C7": {"Vzz_1e21_V_per_m2": -2.41, "asymmetry": 0.95}, "C8": {"Vzz_1e21_V_per_m2": 3.2, "asymmetry": 0.21}, "C9": {"Vzz_1e21_V_per_m2": 4.12, "asymmetry": 0.05}, "C10": {"Vzz_1e21_V_per_m2": -2.29, "asymmetry": 0.82}, "O1": {"Vzz_1e21_V_per_m2": 4.47, "asymmetry": 0.68, "isotope": "17O", "quadrupole_coupling_size_MHz": 2.77, "highest_NQR_line_MHz": 0.771}, "O2": {"Vzz_1e21_V_per_m2": -1.02, "asymmetry": 0.21, "isotope": "17O", "quadrupole_coupling_size_MHz": 0.628, "highest_NQR_line_MHz": 0.187}, "O3": {"Vzz_1e21_V_per_m2": 3.92, "asymmetry": 0.79, "isotope": "17O", "quadrupole_coupling_size_MHz": 2.43, "highest_NQR_line_MHz": 0.665}, "O4": {"Vzz_1e21_V_per_m2": 2.97, "asymmetry": 0.8, "isotope": "17O", "quadrupole_coupling_size_MHz": 1.84, "highest_NQR_line_MHz": 0.502}, "O5": {"Vzz_1e21_V_per_m2": 2.62, "asymmetry": 0.74, "isotope": "17O", "quadrupole_coupling_size_MHz": 1.62, "highest_NQR_line_MHz": 0.448}, "O6": {"Vzz_1e21_V_per_m2": 3.52, "asymmetry": 0.86, "isotope": "17O", "quadrupole_coupling_size_MHz": 2.18, "highest_NQR_line_MHz": 0.59}, "O7": {"Vzz_1e21_V_per_m2": 3.16, "asymmetry": 0.29, "isotope": "17O", "quadrupole_coupling_size_MHz": 1.95, "highest_NQR_line_MHz": 0.577}, "O8": {"Vzz_1e21_V_per_m2": 4.47, "asymmetry": 0.34, "isotope": "17O", "quadrupole_coupling_size_MHz": 2.77, "highest_NQR_line_MHz": 0.812}, "O9": {"Vzz_1e21_V_per_m2": 3.82, "asymmetry": 0.48, "isotope": "17O", "quadrupole_coupling_size_MHz": 2.36, "highest_NQR_line_MHz": 0.681}, "O10": {"Vzz_1e21_V_per_m2": 1.75, "asymmetry": 0.7, "isotope": "17O", "quadrupole_coupling_size_MHz": 1.08, "highest_NQR_line_MHz": 0.301}, "O11": {"Vzz_1e21_V_per_m2": 1.95, "asymmetry": 0.11, "isotope": "17O", "quadrupole_coupling_size_MHz": 1.21, "highest_NQR_line_MHz": 0.362}}}, "ground_state": {"method": "r²SCAN+rVV10", "program": "dft", "energy_above_hull_meV_per_atom": 176, "magnetic_order": "ferrimagnetic"}, "notes_on_the_results": {"notes": ["By Löwdin's projections, Cu's d orbitals hold 9.27 electrons, and dxy + dx²−y² − (dxz + dyz)/2 − dz² is −0.55, with z along the axis of Vzz. These counts move charge from anions to cations, so they compare only between sites with like neighbours, and to about 0.03 electron. A positive imbalance makes Vzz more positive, but uneven p orbitals, which aren't counted, often outweigh it.", "Where the asymmetry is near 1, Vzz's sign and axis say little."]}, "run_times": {"this_property": ["r²SCAN+rVV10 single point with electric field gradients (71 atoms, 60 k-points, spin-polarised): 3.4 min on 16 vCPUs (AMD EPYC).", "r²SCAN+rVV10 single point (71 atoms, 60 k-points, spin-polarised): 4.7 min on 16 vCPUs (AMD EPYC).", "Together these used 2.1 vCPU-hours."]}}